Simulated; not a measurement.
{"formula": "CaGeO3", "space_group": "Pnma", "property": "relaxed structure and ground state", "method": {"name": "LDA", "program": "dft", "in_general": "The crystal is relaxed with density functional theory in a plane-wave PAW code, using LDA, the local density approximation, with spin. DFT starts from a learned potential's guess (PET-MAD or PET-OMat) where that lies near the starting structure, and from the starting structure too where the guess goes far. A few collinear magnetic orders are tried wherever a moment survives, and the relaxation keeps the starting symmetry unless such an order lowers it. All this is at 0 K, for perfectly ordered crystals, without zero-point energy, spin–orbit coupling, a Hubbard U or long-range dispersion forces.", "caveats": ["Its PAW files were made for PBE, and in tests two programs' LDA formation energies typically differed by 0.01 eV per atom, and by 0.02 in oxides."]}, "values": {"volume_Å3_per_atom": 10.06, "density_g_per_cm3": 5.3, "formation_energy_eV_per_atom": -2.645, "band_gap_eV": 2.63, "least_direct_gap_eV": 2.77, "magnetic_order": "none"}, "structure": {"cell": {"a": 5.249, "b": 7.373, "c": 5.2}, "sites": [["Ca", "4c", 0.0419, 0.25, 0.4909], ["Ge", "4a", 0, 0, 0], ["O", "4c", 0.4853, 0.25, 0.5741], ["O", "8d", 0.2112, 0.5386, 0.7101]], "relaxed_in": "LDA", "starting_structure": "a calculated one from the Materials Project", "before_relaxation": {"space_group": "Pnma", "cell": {"a": 5.374, "b": 7.553, "c": 5.332}, "sites": [["Ca", "4c", 0.0399, 0.25, 0.4917], ["Ge", "4a", 0, 0, 0], ["O", "4c", 0.484, 0.25, 0.5737], ["O", "8d", 0.2121, 0.5384, 0.7104]]}}, "notes_on_the_results": {"notes": ["Relaxed CaGeO₃: space group Pnma, 20 atoms in the primitive cell, 10.06 Å³ per atom, 5.30 g/cm³", "Neighbours: Ca has 10 O (8 at 2.28 to 2.57 and 2 at 2.95 Å) [2 more O at 3.16 Å]. Ge has 6 O (2 at 1.88 and 4 at 1.89 Å) [GeO₆ octahedron]. O1 has 2 Ge at 1.88 Å (156° apart) and 4 Ca (1 at 2.28, 1 at 2.37 and 2 at 2.95 Å). O2 has 2 Ge at 1.89 Å (155° apart) and 3 Ca (1 at 2.30, 1 at 2.50 and 1 at 2.57 Å). The shortest Ca–Ge distance is 3.03 Å, Ca–Ca 3.63 Å and Ge–Ge 3.69 Å.", "Formation energy: −2.645 eV per atom, from fcc Ca (space group Fm-3m), Ge (space group Fd-3m) and O₂ molecules.", "Magnetism: no moments survive from a start with parallel spins.", "Band gap (LDA): 2.63 eV, indirect, from the zone-boundary point k = (0.5, 0, 0.5) to Γ. The least direct gap is 2.77 eV, at Γ. Here k is in the reciprocal axes of the conventional cell."]}, "run_times": {"this_calculation": ["LDA single point, 2 runs (20 atoms): 10 s (54 k-points, spin-polarised) and 10 s (200 k-points) on 4 vCPUs (AMD EPYC).", "LDA relaxation (20 atoms, 54 k-points, 5 steps): 8 s on 4 vCPUs (AMD EPYC).", "LDA single point with band energies, 2 runs (20 atoms, 54 k-points): 8 s (bands at 16 k-points) and 15 s (bands at 81 k-points) on 4 vCPUs (AMD EPYC).", "Together these used 3.4 vCPU-minutes."]}}